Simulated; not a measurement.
{"formula": "KInCl2", "space_group": "P4/mmm", "property": "Bader charges", "method": {"name": "r²SCAN+rVV10, with Bader's analysis of the density", "program": "our DFT code", "known_error": "In our tests on over 100 crystals, our DFT code's and VASP's mean charges of an element differed by 0.01 e in the median, and by about 0.3 e at most, in perchlorates, where our DFT code's match a calculation with all the electrons."}, "notes": ["A Bader charge is not an oxidation state: in a salt it's usually smaller, and in an alloy it also counts how the atoms share the space.", "Our own script averages the atoms' charges, and gives any maximum of the density on a bond between two like atoms of a non-metal or metalloid to those atoms.", "The remaining notes are on the crystal's structure and ground state.", "The gap of a halide in r²SCAN+rVV10 is typically 25 to 35% too narrow, by our tests."], "caution": "The crystal's structure or ground state is in some doubt; see the notes after the results.", "values": {"mean_charges_e": {"K": 0.86, "In": 0.76, "Cl": -0.81}, "mean_basin_volumes_Å3": {"K": 21.4, "In": 30.6, "Cl": 35.7}}, "structure": {"cell": {"a": 4.44, "c": 6.266}, "sites": [["K", "1a", 0, 0, 0], ["In", "1d", 0.5, 0.5, 0.5], ["Cl", "1b", 0, 0, 0.5], ["Cl", "1c", 0.5, 0.5, 0]], "relaxed_in": "r²SCAN+rVV10", "starting_structure": "a calculated one from the Alexandria database"}, "ground_state": {"method": "r²SCAN+rVV10", "program": "our DFT code", "energy_above_hull_meV_per_atom": 76, "magnetic_order": "none"}, "notes_on_the_results": {"notes": ["The remaining notes are on the crystal's structure and ground state.", "Another structure of this formula, one from Alexandria in space group P4/nmm, lies 9 meV per atom below the crystal."]}, "run_times": {"this_property": ["Our DFT code, r²SCAN+rVV10 single point with Bader charges (4 atoms, 294 k-points): 9 s on 4 vCPUs (Intel Xeon)."]}}